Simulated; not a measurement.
{"title": "The residual resistivity of Rh (fcc) with Mo on sites of Rh, 12.0 for each 100 of all its sites", "composition, at.%": {"Rh": 88.0, "Mo": 12.0}, "the perfect crystal": "Rh (fcc), Fm-3m (225)", "series": ["The residual resistivity of Rh (fcc) with Mo on sites of Rh", "The residual resistivity of Rh (fcc) with defects, about 12 for each 100 of all the crystal's sites", "The residual resistivity of metals with Mo on sites of the host, about 12 for each 100 of all the crystal's sites"], "method": "The Kubo–Greenwood formula, summed by our own script on the levels and velocities of plane-wave PAW DFT in VASP 6.6.1, in r²SCAN, PBEsol and LDA, all on structures that PBEsol relaxed at 400 eV on 2×2×2 k-points. Each method has one self-consistent run on each cell, on 8 other inequivalent k-points, at 400 eV, with a Gaussian smearing of 0.1 eV and the PBE PAW datasets Mo and Rh. The runs have no spin, and no moments were tried. A periodic cell conducts perfectly by itself, so each one's conductivity, as a mean over directions, was summed with an added scattering rate η of 0.1 to 0.5 eV (a Lorentzian's half width), and fitted to 1/(ρ + aη) + cη. The result is the cells' mean ρ, and the extrapolation is our own. The atoms are at rest, so it leaves out phonons, as well as grain boundaries, surfaces, spin–orbit coupling and localisation beyond the cell.", "structures found by": "Three supercells of different shapes each had 208 Rh sites. In each, 25 random Rh atoms were replaced by Mo. Each cell was shaken and relaxed on the learned potential PET-MAD, and PBEsol then relaxed its atoms and its cell. The disorder is frozen in, and wasn't annealed. We didn't calculate whether the crystal would hold so much, or would hold it in this form, so a real film may instead have other defects, clusters or a second phase.", "our tests": "We compared about 680 of our results with about 3 defects for each 100 sites, in PBEsol, with the dilute limit by another method and program, which they needn't match exactly. In hosts with ample carriers, about 530 defects with no spin gave a median of 0.99 times that limit, with four fifths between 0.78 and 1.22 times, and all between 0.3 and 2.5. Another 70 weak scatterers, whose limit is under 5 µΩ·cm, gave 0.8 to 2.3 times, and 34 that were run with spin 0.2 to 1.9. In semimetals and other hosts with few carriers, 46 gave 0.1 to 3.3 times. That leaves out the cases that we call unresolved and ten whose guests lay in another place, and no larger amount was compared. The functionals share these errors, so their spread is no bound on them.", "lab check": "This method narrowly passed its lab check on crystals. r²SCAN (or PBEsol, for three with moments) was off by a factor of 1.32 on average, where our limit for passing is 1.35, against the measured residual resistivities of 21 crystals with 2 to 26% of vacancies or solutes. It gave 0.6 to 1.3 times the measured value, but 3.5 times for one nitride whose perfect crystal is unstable. It put in the right order all ten pairs that differ only in amount, and whose measured values differ by over 20%. None had interstitials or exchanged atoms, and none was of NiAl, TiN, Ru, Mo, Rh or Ir.", "results": {"r²SCAN": {"the residual resistivity, in µΩ·cm": 25.2, "the same from each cell alone, µΩ·cm": [25.4, 26.1, 24.2], "the same from η of 0.2 to 0.6 eV, µΩ·cm": 25.9, "the same for the perfect crystal, which should give zero, µΩ·cm": 0.3, "states at the Fermi level, per eV and atom": 1.0, "the perfect crystal's states there": 1.1}, "PBEsol": {"the residual resistivity, in µΩ·cm": 24.2, "the same from each cell alone, µΩ·cm": [23.8, 25.0, 23.8], "the same from η of 0.2 to 0.6 eV, µΩ·cm": 24.9, "the same for the perfect crystal, which should give zero, µΩ·cm": 0.3, "states at the Fermi level, per eV and atom": 1.1, "the perfect crystal's states there": 1.2}, "LDA": {"the residual resistivity, in µΩ·cm": 24.0, "the same from each cell alone, µΩ·cm": [23.6, 24.8, 23.5], "the same from η of 0.2 to 0.6 eV, µΩ·cm": 24.7, "the same for the perfect crystal, which should give zero, µΩ·cm": 0.3, "states at the Fermi level, per eV and atom": 1.1, "the perfect crystal's states there": 1.2}}, "the methods' range, as % of their mean": 5, "the resistivity over the number of defects for each 100 of all the sites, µΩ·cm": {"r²SCAN": 2.1, "PBEsol": 2.0, "LDA": 2.0}, "each element's rough share of the states at the Fermi level within the atoms' spheres, in r²SCAN, %": {"Rh": 91, "Mo": 9}, "the relaxed cells, in PBEsol": {"density, g/cm³": 12.4, "the perfect crystal's density, g/cm³": 12.7, "swelling over the perfect crystal with as many sites, % by volume (unsure by 0.5 points or more)": 1.4, "the largest principal strain of any cell against the perfect crystal, at equal volumes, % (unsure by up to 2 points)": 0.1, "rms move of the atoms from their sites, Å": 0.04, "shortest and typical distance from an atom of the first element to the nearest of the second, Å": {"Mo–Mo": [2.64, 2.82], "Mo–Rh": [2.58, 2.62], "Rh–Rh": [2.61, 2.65]}}, "the first cell": {"vectors, Å": [[3.795, -9.481, 9.482], [3.794, -7.584, -11.378], [13.273, 5.685, 0.0]], "atoms, Å": [["Mo", 15.16, -13.34, -1.94], ["Mo", 18.99, -9.5, -1.87], ["Mo", 15.18, -11.26, -0.01], ["Mo", 7.63, -5.76, -9.49], ["Mo", 5.7, -9.47, -7.64], ["Mo", 11.37, -3.85, -7.54], ["Mo", 5.7, -11.42, -5.66], ["Mo", 15.13, -5.67, -1.89], ["Mo", 9.47, -13.2, -0.01], ["Mo", 5.68, -7.6, -5.65], ["Mo", 7.59, -9.46, -1.9], ["Mo", 13.28, -9.47, 3.76], ["Mo", 5.69, -5.7, -3.82], ["Mo", 9.52, -3.87, -1.94], ["Mo", 17.07, -3.79, 5.69], ["Mo", 18.91, -7.57, 3.77], ["Mo", 5.69, -3.8, -1.86], ["Mo", 7.53, -1.83, -1.92], ["Mo", 9.52, 0.04, -1.95], ["Mo", 3.8, -7.57, 0.02], ["Mo", 9.52, -1.91, 0.12], ["Mo", 9.43, -7.61, 5.68], ["Mo", 11.36, -5.7, 5.7], ["Mo", 13.31, -3.78, 5.7], ["Mo", 11.4, 3.77, -0.01], ["Rh", 17.02, -3.81, -9.48], ["Rh", 17.09, -5.69, -7.57], ["Rh", 17.05, -7.56, -5.68], ["Rh", 15.17, -11.4, -3.8], ["Rh", 17.06, -9.49, -3.79], ["Rh", 18.95, -7.59, -3.8], ["Rh", 17.03, -11.39, -1.9], ["Rh", 11.38, -5.66, -9.48], ["Rh", 13.23, -3.78, -9.48], ["Rh", 15.14, -1.93, -9.54], ["Rh", 9.47, -9.48, -7.56], ["Rh", 11.38, -7.61, -7.59], ["Rh", 13.27, -5.67, -7.58], ["Rh", 15.19, -3.8, -7.56], ["Rh", 9.48, -11.38, -5.68], ["Rh", 11.37, -9.47, -5.71], ["Rh", 13.26, -7.58, -5.68], ["Rh", 15.16, -5.71, -5.7], ["Rh", 17.09, -3.8, -5.71], ["Rh", 9.49, -13.27, -3.79], ["Rh", 11.37, -11.36, -3.81], ["Rh", 13.28, -9.49, -3.8], ["Rh", 15.17, -7.57, -3.8], ["Rh", 17.06, -5.7, -3.8], ["Rh", 9.49, -15.13, -1.85], ["Rh", 11.36, -13.29, -1.84], ["Rh", 13.29, -11.37, -1.86], ["Rh", 15.17, -9.46, -1.88], ["Rh", 17.06, -7.58, -1.89], ["Rh", 17.09, -9.48, -0.02], ["Rh", 18.98, -7.58, -0.02], ["Rh", 5.7, -7.58, -9.48], ["Rh", 9.54, -3.78, -9.5], ["Rh", 7.56, -7.6, -7.57], ["Rh", 9.5, -5.67, -7.61], ["Rh", 13.25, -1.91, -7.61], ["Rh", 15.16, 0.04, -7.59], ["Rh", 7.53, -9.5, -5.68], ["Rh", 9.5, -7.58, -5.71], ["Rh", 11.38, -5.69, -5.7], ["Rh", 13.31, -3.8, -5.72], ["Rh", 15.17, -1.87, -5.7], ["Rh", 7.59, -11.37, -3.78], ["Rh", 9.49, -9.48, -3.79], ["Rh", 11.38, -7.6, -3.77], ["Rh", 13.28, -5.69, -3.78], ["Rh", 15.17, -3.81, -3.76], ["Rh", 7.58, -13.26, -1.89], ["Rh", 9.52, -11.36, -1.89], ["Rh", 11.36, -9.48, -1.88], ["Rh", 13.29, -7.59, -1.9], ["Rh", 17.06, -3.8, -1.89], ["Rh", 7.58, -15.16, 0.01], ["Rh", 11.38, -11.38, 0.01], ["Rh", 13.29, -9.47, 0.01], ["Rh", 15.16, -7.56, -0.02], ["Rh", 17.06, -5.7, 0.0], ["Rh", 13.29, -11.4, 1.89], ["Rh", 15.17, -9.5, 1.92], ["Rh", 17.08, -7.58, 1.89], ["Rh", 3.8, -7.59, -7.58], ["Rh", 5.71, -5.68, -7.6], ["Rh", 7.57, -3.81, -7.6], ["Rh", 7.58, -5.69, -5.71], ["Rh", 9.51, -3.79, -5.71], ["Rh", 11.38, -1.92, -5.7], ["Rh", 13.3, 0.01, -5.72], ["Rh", 5.68, -9.47, -3.81], ["Rh", 7.6, -7.58, -3.82], ["Rh", 9.48, -5.68, -3.8], ["Rh", 11.38, -3.78, -3.79], ["Rh", 13.28, -1.91, -3.83], ["Rh", 15.16, 0.0, -3.81], ["Rh", 5.7, -11.36, -1.88], ["Rh", 9.49, -7.62, -1.88], ["Rh", 11.38, -5.67, -1.9], ["Rh", 13.29, -3.81, -1.9], ["Rh", 15.16, -1.93, -1.86], ["Rh", 7.6, -11.38, -0.01], ["Rh", 9.45, -9.48, -0.01], ["Rh", 11.37, -7.56, 0.01], ["Rh", 13.29, -5.7, -0.02], ["Rh", 15.17, -3.8, 0.02], ["Rh", 7.59, -13.29, 1.92], ["Rh", 9.49, -11.39, 1.87], ["Rh", 11.4, -9.48, 1.91], ["Rh", 13.29, -7.6, 1.9], ["Rh", 15.19, -5.7, 1.89], ["Rh", 17.07, -3.79, 1.88], ["Rh", 15.16, -7.59, 3.81], ["Rh", 17.08, -5.7, 3.81], ["Rh", 3.79, -5.69, -5.68], ["Rh", 5.68, -3.82, -5.7], ["Rh", 7.58, -1.89, -5.67], ["Rh", 3.79, -7.57, -3.79], ["Rh", 7.57, -3.78, -3.76], ["Rh", 9.5, -1.89, -3.77], ["Rh", 11.39, -0.01, -3.8], ["Rh", 13.3, 1.87, -3.8], ["Rh", 5.69, -7.57, -1.9], ["Rh", 7.58, -5.67, -1.9], ["Rh", 11.33, -1.88, -1.9], ["Rh", 13.31, 0.01, -1.89], ["Rh", 5.68, -9.46, -0.02], ["Rh", 7.58, -7.58, -0.01], ["Rh", 9.49, -5.68, 0.0], ["Rh", 11.36, -3.78, -0.01], ["Rh", 13.27, -1.9, 0.0], ["Rh", 15.17, -0.05, 0.0], ["Rh", 5.71, -11.36, 1.93], ["Rh", 7.6, -9.48, 1.88], ["Rh", 9.48, -7.59, 1.91], ["Rh", 11.36, -5.68, 1.91], ["Rh", 13.27, -3.8, 1.9], ["Rh", 15.18, -1.9, 1.9], ["Rh", 7.57, -11.39, 3.77], ["Rh", 9.48, -9.44, 3.79], ["Rh", 11.39, -7.55, 3.79], ["Rh", 13.27, -5.66, 3.8], ["Rh", 15.16, -3.77, 3.81], ["Rh", 13.26, -7.62, 5.68], ["Rh", 15.19, -5.68, 5.67], ["Rh", 3.82, -3.79, -3.82], ["Rh", 5.69, -1.9, -3.79], ["Rh", 7.6, -0.01, -3.82], ["Rh", 3.79, -5.68, -1.91], ["Rh", 11.37, 1.89, -1.88], ["Rh", 13.28, 3.8, -1.88], ["Rh", 5.67, -5.69, 0.0], ["Rh", 7.64, -3.76, -0.05], ["Rh", 11.37, -0.03, -0.01], ["Rh", 13.27, 1.92, 0.02], ["Rh", 5.66, -7.6, 1.88], ["Rh", 7.57, -5.69, 1.9], ["Rh", 9.49, -3.78, 1.89], ["Rh", 11.4, -1.88, 1.88], ["Rh", 13.29, 0.01, 1.9], ["Rh", 5.68, -9.49, 3.79], ["Rh", 7.6, -7.59, 3.81], ["Rh", 9.48, -5.7, 3.84], ["Rh", 11.39, -3.81, 3.82], ["Rh", 13.27, -1.9, 3.84], ["Rh", 15.17, 0.01, 3.81], ["Rh", 5.68, -11.37, 5.68], ["Rh", 7.59, -9.48, 5.7], ["Rh", 15.18, -1.91, 5.69], ["Rh", 11.39, -7.59, 7.57], ["Rh", 13.28, -5.69, 7.61], ["Rh", 15.19, -3.8, 7.58], ["Rh", 1.89, -3.8, -1.89], ["Rh", 3.79, -1.94, -1.91], ["Rh", 5.67, 0.0, -1.88], ["Rh", 3.8, -3.79, 0.0], ["Rh", 5.71, -1.93, -0.02], ["Rh", 7.6, -0.08, -0.01], ["Rh", 9.49, 1.9, 0.03], ["Rh", 3.79, -5.68, 1.88], ["Rh", 5.68, -3.79, 1.9], ["Rh", 7.6, -1.92, 1.89], ["Rh", 9.48, -0.01, 1.89], ["Rh", 11.36, 1.89, 1.89], ["Rh", 3.8, -7.59, 3.81], ["Rh", 5.7, -5.7, 3.78], ["Rh", 7.57, -3.8, 3.78], ["Rh", 9.48, -1.91, 3.79], ["Rh", 11.39, -0.05, 3.81], ["Rh", 5.7, -7.62, 5.68], ["Rh", 7.59, -5.69, 5.68], ["Rh", 9.49, -3.81, 5.69], ["Rh", 11.36, -1.94, 5.67], ["Rh", 5.66, -9.47, 7.59], ["Rh", 7.57, -7.57, 7.59], ["Rh", 9.49, -5.68, 7.57], ["Rh", 1.92, -1.91, 0.0], ["Rh", 3.78, 0.0, 0.02], ["Rh", 5.67, 1.91, -0.01], ["Rh", 1.88, -3.78, 1.93], ["Rh", 3.78, -1.91, 1.93], ["Rh", 5.68, 0.01, 1.9], ["Rh", 3.76, -3.77, 3.83], ["Rh", 3.81, -5.67, 5.68], ["Rh", 3.79, -7.58, 7.58], ["Rh", 20.84, -11.37, -1.88]]}, "run_times": ["relaxations with the learned potential PET-MAD, and not DFT, 4 runs (208 atoms): 30 to 39 s each on 4 vCPUs (AMD EPYC).", "PBEsol relaxation, in VASP, 4 runs (208 atoms): 1,520 to 4,038 s each on 32 vCPUs (AMD EPYC, Intel Xeon).", "r²SCAN single point with optical matrix elements, in VASP, 6 runs (208 atoms): 2,583 to 6,890 s each on 32 vCPUs (AMD EPYC, Intel Xeon).", "PBEsol single point with optical matrix elements, in VASP, 6 runs (208 atoms): 1,540 to 9,161 s each on 32 vCPUs (AMD EPYC, Intel Xeon).", "LDA single point with optical matrix elements, in VASP, 6 runs (208 atoms): 1,987 to 8,945 s each on 32 vCPUs (AMD EPYC, Intel Xeon)."]}